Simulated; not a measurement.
{"formula": "ZrCoNiGa", "space_group": "F-43m", "property": "band gap", "method": {"name": "HSE06, without phonons or spin–orbit coupling", "program": "dft", "known_error": "In our tests HSE06 and r²SCAN disagreed on which magnets are half-metals, as on Co₂MnSi and Co₂FeSi, and we have no test of one spin's gap against measurement."}, "notes": ["HSE06 exaggerates a metal's splitting of the spins, and can make a half-metal of one that really has no such gap, or no moments.", "The remaining notes are on the crystal's structure and ground state.", "r²SCAN puts the magnetic metals Cr, Fe and Co too low in energy beside many of their compounds, so one that has been made can seem unstable, most of all where that element is among its competing phases.", "r²SCAN can give a metal moments that are too large, or that the real one lacks, and can choose the wrong order."], "structure": {"cell": {"a": 6.084}, "sites": [["Zr", "4a", 0, 0, 0], ["Co", "4c", 0.25, 0.25, 0.25], ["Ni", "4d", 0.75, 0.75, 0.75], ["Ga", "4b", 0.5, 0.5, 0.5]], "relaxed_in": "r²SCAN", "starting_structure": "a calculated one from the Open Quantum Materials Database"}, "values": {"band_gap_eV": 0.0, "gap_of_one_spin_eV": 1.28}, "ground_state": {"method": "r²SCAN", "program": "dft", "energy_above_hull_meV_per_atom": 19, "band_gap_eV": 0.0, "magnetic_order": "ferromagnetic"}, "notes_on_the_results": {"notes": ["It is a half-metal in HSE06: the minority spin has a gap of 1.28 eV, with the Fermi level about 0.6 eV above the gap's lower edge.", "In r²SCAN it isn't a half-metal."]}, "run_times": {"this_property": ["HSE06 single point with band energies (4 atoms, 7×7×7 k-mesh, bands at 4 k-points, spin-polarised): 29 s on 16 vCPUs (AMD EPYC).", "HSE06 single point (4 atoms, 7×7×7 k-mesh, spin-polarised): 20 s on 16 vCPUs (AMD EPYC).", "Together these used 13 vCPU-minutes."]}}